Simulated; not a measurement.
{"series": "Ions by the loss of Cl from SiClX, in the gas", "what_changes": "the ligand X", "about": "These values are gathered from the members' own records, and the series may have further members that aren't given here. A pair of members is compared in the methods that have both. The methods disagree on it if two put it in opposite orders, each by more than any stated margin, and it's otherwise too close to tell if one is within that margin. Signs are counted likewise. A percentage is null where the mean size is within the margin. Agreement between methods doesn't show that they're right.", "quantities": [{"quantity": "the threshold at 0 K of dissociative attachment, with the electron on what is lost, in eV", "methods_and_checks": ["A threshold is the least energy that an electron has to bring for the parts at rest, with no barrier or resonance calculated, and a negative one means that the step gives out energy. Single points in PySCF, in a triple-zeta basis with diffuse functions (quadruple zeta for CCSD(T)), on ωB97X-D3(BJ) structures, with a shared spin–orbit shift and, unless the value is vertical, zero-point energy. A member may never have been made. Each ion has the lowest form that any start reached. Other isomers weren't searched for, and may lie lower. Thresholds of attachment aren't checked against measurements."], "members": [{"member": "e⁻ + SiCpCl → SiCp + Cl⁻ (X = Cp)", "ωB97M-V": 1.03, "PBE0-D3(BJ)": 0.94, "r²SCAN-D4": 0.89, "B2GP-PLYP-D3(BJ)": 0.99, "CCSD(T)": 0.96}, {"member": "e⁻ + SiHCl → SiH + Cl⁻ (X = H)", "ωB97M-V": 0.92, "PBE0-D3(BJ)": 0.87, "r²SCAN-D4": 0.84, "B2GP-PLYP-D3(BJ)": 0.84, "CCSD(T)": 0.86}, {"member": "e⁻ + SiMeCl → SiMe + Cl⁻ (X = Me)", "ωB97M-V": 1.05, "PBE0-D3(BJ)": 0.97, "r²SCAN-D4": 0.94, "B2GP-PLYP-D3(BJ)": 0.97, "CCSD(T)": 0.98}, {"member": "e⁻ + SiEtCl → SiEt + Cl⁻ (X = Et)", "ωB97M-V": 1.06, "PBE0-D3(BJ)": 0.98, "r²SCAN-D4": 0.94, "B2GP-PLYP-D3(BJ)": 0.98, "CCSD(T)": 0.99}, {"member": "e⁻ + Si(nPr)Cl → Si(nPr) + Cl⁻ (X = nPr, propyl)", "ωB97M-V": 1.05, "PBE0-D3(BJ)": 0.96, "r²SCAN-D4": 0.92, "B2GP-PLYP-D3(BJ)": 0.96, "CCSD(T)": 0.97}, {"member": "e⁻ + Si(CF3)Cl → Si(CF3) + Cl⁻ (X = CF3, trifluoromethyl)", "ωB97M-V": 1.0, "PBE0-D3(BJ)": 0.92, "r²SCAN-D4": 0.9, "B2GP-PLYP-D3(BJ)": 0.91, "CCSD(T)": 0.92}, {"member": "e⁻ + Si(vinyl)Cl → Si(vinyl) + Cl⁻ (X = vinyl, vinyl)", "ωB97M-V": 1.02, "PBE0-D3(BJ)": 0.94, "r²SCAN-D4": 0.86, "B2GP-PLYP-D3(BJ)": 1.0, "CCSD(T)": 0.97}, {"member": "e⁻ + Si(SiH3)Cl → Si(SiH3) + Cl⁻ (X = SiH3, silyl)", "ωB97M-V": 0.82, "PBE0-D3(BJ)": 0.76, "r²SCAN-D4": 0.72, "B2GP-PLYP-D3(BJ)": 0.75, "CCSD(T)": 0.74}, {"member": "e⁻ + Si(SiCl3)Cl → Si(SiCl3) + Cl⁻ (X = SiCl3, trichlorosilyl)", "ωB97M-V": 0.69, "PBE0-D3(BJ)": 0.58, "r²SCAN-D4": 0.51, "B2GP-PLYP-D3(BJ)": 0.67, "CCSD(T)": 0.67}, {"member": "e⁻ + SiFCl → SiF + Cl⁻ (X = F)", "ωB97M-V": 1.16, "PBE0-D3(BJ)": 1.08, "r²SCAN-D4": 1.08, "B2GP-PLYP-D3(BJ)": 1.07, "CCSD(T)": 1.09}, {"member": "e⁻ + SiCl2 → SiCl + Cl⁻ (X = Cl)", "ωB97M-V": 0.96, "PBE0-D3(BJ)": 0.88, "r²SCAN-D4": 0.86, "B2GP-PLYP-D3(BJ)": 0.87, "CCSD(T)": 0.89}, {"member": "e⁻ + SiClBr → SiBr + Cl⁻ (X = Br)", "ωB97M-V": 0.9, "PBE0-D3(BJ)": 0.83, "r²SCAN-D4": 0.81, "B2GP-PLYP-D3(BJ)": 0.82, "CCSD(T)": 0.82}, {"member": "e⁻ + SiClI → SiI + Cl⁻ (X = I)", "ωB97M-V": 0.81, "PBE0-D3(BJ)": 0.74, "r²SCAN-D4": 0.71, "B2GP-PLYP-D3(BJ)": 0.73, "CCSD(T)": 0.71}, {"member": "e⁻ + SiCl(NCO) → Si(NCO) + Cl⁻ (X = NCO, isocyanato)", "ωB97M-V": 0.94, "PBE0-D3(BJ)": 0.86, "r²SCAN-D4": 0.84, "B2GP-PLYP-D3(BJ)": 0.88, "CCSD(T)": 0.89}, {"member": "e⁻ + SiCl(NH2) → Si(NH2) + Cl⁻ (X = NH2, amido)", "ωB97M-V": 1.02, "PBE0-D3(BJ)": 0.93, "r²SCAN-D4": 0.9, "B2GP-PLYP-D3(BJ)": 0.94, "CCSD(T)": 0.95}, {"member": "e⁻ + SiCl(NHMe) → Si(NHMe) + Cl⁻ (X = NHMe, methylamido)", "ωB97M-V": 1.03, "PBE0-D3(BJ)": 0.94, "r²SCAN-D4": 0.9, "B2GP-PLYP-D3(BJ)": 0.95, "CCSD(T)": 0.95}, {"member": "e⁻ + SiCl(NMe2) → Si(NMe2) + Cl⁻ (X = NMe2, dimethylamido)", "ωB97M-V": 1.02, "PBE0-D3(BJ)": 0.93, "r²SCAN-D4": 0.89, "B2GP-PLYP-D3(BJ)": 0.94, "CCSD(T)": 0.95}, {"member": "e⁻ + SiCl(OH) → Si(OH) + Cl⁻ (X = OH, hydroxo)", "ωB97M-V": 1.16, "PBE0-D3(BJ)": 1.07, "r²SCAN-D4": 1.05, "B2GP-PLYP-D3(BJ)": 1.07, "CCSD(T)": 1.08}, {"member": "e⁻ + SiCl(OMe) → Si(OMe) + Cl⁻ (X = OMe, methoxo)", "ωB97M-V": 1.17, "PBE0-D3(BJ)": 1.08, "r²SCAN-D4": 1.06, "B2GP-PLYP-D3(BJ)": 1.08, "CCSD(T)": 1.09}, {"member": "e⁻ + SiCl(OEt) → Si(OEt) + Cl⁻ (X = OEt, ethoxo)", "ωB97M-V": 1.17, "PBE0-D3(BJ)": 1.08, "r²SCAN-D4": 1.05, "B2GP-PLYP-D3(BJ)": 1.08, "CCSD(T)": 1.1}, {"member": "e⁻ + SiCl(OSiH3) → Si(OSiH3) + Cl⁻ (X = OSiH3, siloxo)", "ωB97M-V": 1.18, "PBE0-D3(BJ)": 1.09, "r²SCAN-D4": 1.07, "B2GP-PLYP-D3(BJ)": 1.09, "CCSD(T)": 1.11}, {"member": "e⁻ + SiCl(SH) → Si(SH) + Cl⁻ (X = SH, sulfanyl)", "ωB97M-V": 0.85, "PBE0-D3(BJ)": 0.77, "r²SCAN-D4": 0.73, "B2GP-PLYP-D3(BJ)": 0.78, "CCSD(T)": 0.78}], "agreement": {"margin": 0.05, "all methods": {"on_each_member's_sign": {"agree": 22, "disagree": 0}, "on_each_pair's_order": {"agree": 159, "disagree": 0, "too_close_to_tell": 72}}, "PBE0-D3(BJ) against ωB97M-V": {"on_each_member's_sign": {"agree": 22, "disagree": 0}, "on_each_pair's_order": {"agree": 172, "disagree": 0, "too_close_to_tell": 59}, "mean_difference": -0.0823, "mean_absolute_difference_as_percent_of_the_mean_size": 8.2, "mean_absolute_difference_in_changes_between_members_as_percent_of_their_mean_size": 8.6}, "r²SCAN-D4 against ωB97M-V": {"on_each_member's_sign": {"agree": 22, "disagree": 0}, "on_each_pair's_order": {"agree": 162, "disagree": 0, "too_close_to_tell": 69}, "mean_difference": -0.115, "mean_absolute_difference_as_percent_of_the_mean_size": 11.5, "mean_absolute_difference_in_changes_between_members_as_percent_of_their_mean_size": 17.5}, "B2GP-PLYP-D3(BJ) against ωB97M-V": {"on_each_member's_sign": {"agree": 22, "disagree": 0}, "on_each_pair's_order": {"agree": 174, "disagree": 0, "too_close_to_tell": 57}, "mean_difference": -0.0745, "mean_absolute_difference_as_percent_of_the_mean_size": 7.5, "mean_absolute_difference_in_changes_between_members_as_percent_of_their_mean_size": 13.8}, "CCSD(T) against ωB97M-V": {"on_each_member's_sign": {"agree": 22, "disagree": 0}, "on_each_pair's_order": {"agree": 174, "disagree": 0, "too_close_to_tell": 57}, "mean_difference": -0.07, "mean_absolute_difference_as_percent_of_the_mean_size": 7.0, "mean_absolute_difference_in_changes_between_members_as_percent_of_their_mean_size": 10.0}}}, {"quantity": "the threshold at 0 K of dissociative ionisation, in eV", "methods_and_checks": ["A threshold is the least energy that an electron has to bring for the parts at rest, with no barrier or resonance calculated, and a negative one means that the step gives out energy. Single points in PySCF, in a triple-zeta basis with diffuse functions (quadruple zeta for CCSD(T)), on ωB97X-D3(BJ) structures, with a shared spin–orbit shift and, unless the value is vertical, zero-point energy. A member may never have been made. Each ion has the lowest form that any start reached. Other isomers weren't searched for, and may lie lower. The check that follows covers only the members that are marked as within it. On 16 measured thresholds of dissociative ionisation (of halomethanes, three hydrides and three carbonyls), ωB97M-V is off by a mean of 0.25 eV (2.1%), which passes the limit of 3% that was set beforehand, as do its trends."], "members": [{"member": "e⁻ + SiCpCl → SiCp⁺ (rearranged) + Cl + 2 e⁻ (X = Cp)", "note": "SiCp⁺ has 2 new Si–C contacts at a bonding distance (2.14 Å). So this value isn't comparable with an intact ion's.", "ωB97M-V": 9.39, "PBE0-D3(BJ)": 9.48, "r²SCAN-D4": 9.57, "B2GP-PLYP-D3(BJ)": 9.44, "CCSD(T)": 9.43}, {"member": "e⁻ + SiHCl → SiH⁺ + Cl + 2 e⁻ (X = H)", "ωB97M-V": 12.24, "PBE0-D3(BJ)": 12.46, "r²SCAN-D4": 12.61, "B2GP-PLYP-D3(BJ)": 12.22, "CCSD(T)": 12.3}, {"member": "e⁻ + SiMeCl → SiMe⁺ + Cl + 2 e⁻ (X = Me)", "ωB97M-V": 11.43, "PBE0-D3(BJ)": 11.59, "r²SCAN-D4": 11.68, "B2GP-PLYP-D3(BJ)": 11.43, "CCSD(T)": 11.51}, {"member": "e⁻ + SiEtCl → SiEt⁺ + Cl + 2 e⁻ (X = Et)", "ωB97M-V": 11.22, "PBE0-D3(BJ)": 11.3, "r²SCAN-D4": 11.37, "B2GP-PLYP-D3(BJ)": 11.26, "CCSD(T)": 11.33}, {"member": "e⁻ + Si(nPr)Cl → Si(nPr)⁺ + Cl + 2 e⁻ (X = nPr, propyl)", "ωB97M-V": 11.07, "PBE0-D3(BJ)": 11.13, "r²SCAN-D4": 11.2, "B2GP-PLYP-D3(BJ)": 11.13, "CCSD(T)": 11.2}, {"member": "e⁻ + Si(CF3)Cl → Si(CF3)⁺ (rearranged) + Cl + 2 e⁻ (X = CF3, trifluoromethyl)", "note": "Si(CF3)⁺ has 1 stretched or broken C–F bond (2.72 Å) and 1 new Si–F contact at a bonding distance (1.57 Å). So this value isn't comparable with an intact ion's.", "ωB97M-V": 10.95, "PBE0-D3(BJ)": 11.22, "r²SCAN-D4": 11.22, "B2GP-PLYP-D3(BJ)": 10.96, "CCSD(T)": 11.03}, {"member": "e⁻ + Si(vinyl)Cl → Si(vinyl)⁺ + Cl + 2 e⁻ (X = vinyl, vinyl)", "ωB97M-V": 11.18, "PBE0-D3(BJ)": 11.32, "r²SCAN-D4": 11.4, "B2GP-PLYP-D3(BJ)": 11.24, "CCSD(T)": 11.3}, {"member": "e⁻ + Si(SiH3)Cl → Si(SiH3)⁺ + Cl + 2 e⁻ (X = SiH3, silyl)", "ωB97M-V": 11.89, "PBE0-D3(BJ)": 12.04, "r²SCAN-D4": 12.16, "B2GP-PLYP-D3(BJ)": 11.86, "CCSD(T)": 11.92}, {"member": "e⁻ + Si(SiCl3)Cl → Si(SiCl3)⁺ (rearranged) + Cl + 2 e⁻ (X = SiCl3, trichlorosilyl)", "note": "Si(SiCl3)⁺ has 1 new Si–Cl contact at a bonding distance (2.07 Å). So this value isn't comparable with an intact ion's.", "ωB97M-V": 11.51, "PBE0-D3(BJ)": 11.58, "r²SCAN-D4": 11.6, "B2GP-PLYP-D3(BJ)": 11.51, "CCSD(T)": 11.61}, {"member": "e⁻ + SiFCl → SiF⁺ + Cl + 2 e⁻ (X = F)", "ωB97M-V": 11.9, "PBE0-D3(BJ)": 12.12, "r²SCAN-D4": 12.22, "B2GP-PLYP-D3(BJ)": 11.91, "CCSD(T)": 11.97}, {"member": "e⁻ + SiCl2 → SiCl⁺ + Cl + 2 e⁻ (X = Cl)", "ωB97M-V": 11.66, "PBE0-D3(BJ)": 11.85, "r²SCAN-D4": 11.92, "B2GP-PLYP-D3(BJ)": 11.66, "CCSD(T)": 11.71}, {"member": "e⁻ + SiClBr → SiBr⁺ + Cl + 2 e⁻ (X = Br)", "ωB97M-V": 11.59, "PBE0-D3(BJ)": 11.74, "r²SCAN-D4": 11.8, "B2GP-PLYP-D3(BJ)": 11.56, "CCSD(T)": 11.61}, {"member": "e⁻ + SiClI → SiI⁺ + Cl + 2 e⁻ (X = I)", "ωB97M-V": 11.48, "PBE0-D3(BJ)": 11.59, "r²SCAN-D4": 11.63, "B2GP-PLYP-D3(BJ)": 11.39, "CCSD(T)": 11.42}, {"member": "e⁻ + SiCl(NCO) → Si(NCO)⁺ + Cl + 2 e⁻ (X = NCO, isocyanato)", "ωB97M-V": 11.25, "PBE0-D3(BJ)": 11.44, "r²SCAN-D4": 11.51, "B2GP-PLYP-D3(BJ)": 11.25, "CCSD(T)": 11.32}, {"member": "e⁻ + SiCl(NH2) → Si(NH2)⁺ + Cl + 2 e⁻ (X = NH2, amido)", "ωB97M-V": 11.24, "PBE0-D3(BJ)": 11.42, "r²SCAN-D4": 11.5, "B2GP-PLYP-D3(BJ)": 11.24, "CCSD(T)": 11.3}, {"member": "e⁻ + SiCl(NHMe) → Si(NHMe)⁺ + Cl + 2 e⁻ (X = NHMe, methylamido)", "ωB97M-V": 11.06, "PBE0-D3(BJ)": 11.22, "r²SCAN-D4": 11.29, "B2GP-PLYP-D3(BJ)": 11.04, "CCSD(T)": 11.1}, {"member": "e⁻ + SiCl(NMe2) → Si(NMe2)⁺ + Cl + 2 e⁻ (X = NMe2, dimethylamido)", "ωB97M-V": 10.84, "PBE0-D3(BJ)": 10.99, "r²SCAN-D4": 11.04, "B2GP-PLYP-D3(BJ)": 10.8, "CCSD(T)": 10.87}, {"member": "e⁻ + SiCl(OH) → Si(OH)⁺ + Cl + 2 e⁻ (X = OH, hydroxo)", "ωB97M-V": 11.16, "PBE0-D3(BJ)": 11.36, "r²SCAN-D4": 11.43, "B2GP-PLYP-D3(BJ)": 11.16, "CCSD(T)": 11.23}, {"member": "e⁻ + SiCl(OMe) → Si(OMe)⁺ + Cl + 2 e⁻ (X = OMe, methoxo)", "ωB97M-V": 10.78, "PBE0-D3(BJ)": 10.95, "r²SCAN-D4": 11.0, "B2GP-PLYP-D3(BJ)": 10.74, "CCSD(T)": 10.82}, {"member": "e⁻ + SiCl(OEt) → Si(OEt)⁺ + Cl + 2 e⁻ (X = OEt, ethoxo)", "ωB97M-V": 10.67, "PBE0-D3(BJ)": 10.83, "r²SCAN-D4": 10.87, "B2GP-PLYP-D3(BJ)": 10.62, "CCSD(T)": 10.71}, {"member": "e⁻ + SiCl(OSiH3) → Si(OSiH3)⁺ + Cl + 2 e⁻ (X = OSiH3, siloxo)", "ωB97M-V": 10.82, "PBE0-D3(BJ)": 10.98, "r²SCAN-D4": 11.06, "B2GP-PLYP-D3(BJ)": 10.78, "CCSD(T)": 10.86}], "agreement": {"margin": 0.05, "all methods": {"on_each_member's_sign": {"agree": 21, "disagree": 0}, "on_each_pair's_order": {"agree": 190, "disagree": 4, "too_close_to_tell": 16}}, "PBE0-D3(BJ) against ωB97M-V": {"on_each_member's_sign": {"agree": 21, "disagree": 0}, "on_each_pair's_order": {"agree": 194, "disagree": 2, "too_close_to_tell": 14}, "mean_difference": 0.156, "mean_absolute_difference_as_percent_of_the_mean_size": 1.4, "mean_absolute_difference_in_changes_between_members_as_percent_of_their_mean_size": 9.7}, "r²SCAN-D4 against ωB97M-V": {"on_each_member's_sign": {"agree": 21, "disagree": 0}, "on_each_pair's_order": {"agree": 195, "disagree": 2, "too_close_to_tell": 13}, "mean_difference": 0.226, "mean_absolute_difference_as_percent_of_the_mean_size": 2.0, "mean_absolute_difference_in_changes_between_members_as_percent_of_their_mean_size": 11.8}, "B2GP-PLYP-D3(BJ) against ωB97M-V": {"on_each_member's_sign": {"agree": 21, "disagree": 0}, "on_each_pair's_order": {"agree": 195, "disagree": 0, "too_close_to_tell": 15}, "mean_difference": -0.00619, "mean_absolute_difference_as_percent_of_the_mean_size": 0.3, "mean_absolute_difference_in_changes_between_members_as_percent_of_their_mean_size": 6.9}, "CCSD(T) against ωB97M-V": {"on_each_member's_sign": {"agree": 21, "disagree": 0}, "on_each_pair's_order": {"agree": 194, "disagree": 0, "too_close_to_tell": 16}, "mean_difference": 0.0581, "mean_absolute_difference_as_percent_of_the_mean_size": 0.6, "mean_absolute_difference_in_changes_between_members_as_percent_of_their_mean_size": 7.2}}}, {"quantity": "the threshold at 0 K of dissociative attachment, with the electron on what remains, in eV", "methods_and_checks": ["A threshold is the least energy that an electron has to bring for the parts at rest, with no barrier or resonance calculated, and a negative one means that the step gives out energy. Single points in PySCF, in a triple-zeta basis with diffuse functions (quadruple zeta for CCSD(T)), on ωB97X-D3(BJ) structures, with a shared spin–orbit shift and, unless the value is vertical, zero-point energy. A member may never have been made. Each ion has the lowest form that any start reached. Other isomers weren't searched for, and may lie lower. Thresholds of attachment aren't checked against measurements."], "members": [{"note": "The methods disagree on the spin of SiCp⁻: the triplet is lower in r²SCAN-D4, by up to 0.04 eV. The relaxed SiCp⁻ is taken as the singlet in every method.", "ωB97M-V": 3.95, "PBE0-D3(BJ)": 3.86, "r²SCAN-D4": 3.85, "B2GP-PLYP-D3(BJ)": 3.91, "CCSD(T)": 3.72}, {"ωB97M-V": 3.38, "PBE0-D3(BJ)": 3.04, "r²SCAN-D4": 2.94, "B2GP-PLYP-D3(BJ)": 3.21, "CCSD(T)": 3.13}, {"ωB97M-V": 3.94, "PBE0-D3(BJ)": 3.59, "r²SCAN-D4": 3.51, "B2GP-PLYP-D3(BJ)": 3.73, "CCSD(T)": 3.66}, {"ωB97M-V": 3.88, "PBE0-D3(BJ)": 3.53, "r²SCAN-D4": 3.44, "B2GP-PLYP-D3(BJ)": 3.67, "CCSD(T)": 3.61}, {"ωB97M-V": 3.87, "PBE0-D3(BJ)": 3.52, "r²SCAN-D4": 3.43, "B2GP-PLYP-D3(BJ)": 3.66, "CCSD(T)": 3.59}, {"ωB97M-V": 2.82, "PBE0-D3(BJ)": 2.49, "r²SCAN-D4": 2.41, "B2GP-PLYP-D3(BJ)": 2.6, "CCSD(T)": 2.55}, {"ωB97M-V": 3.64, "PBE0-D3(BJ)": 3.28, "r²SCAN-D4": 3.16, "B2GP-PLYP-D3(BJ)": 3.47, "CCSD(T)": 3.39}, {"ωB97M-V": 2.75, "PBE0-D3(BJ)": 2.44, "r²SCAN-D4": 2.33, "B2GP-PLYP-D3(BJ)": 2.59, "CCSD(T)": 2.51}, {"ωB97M-V": 1.93, "PBE0-D3(BJ)": 1.64, "r²SCAN-D4": 1.56, "B2GP-PLYP-D3(BJ)": 1.77, "CCSD(T)": 1.7}, {"ωB97M-V": 4.0, "PBE0-D3(BJ)": 3.65, "r²SCAN-D4": 3.62, "B2GP-PLYP-D3(BJ)": 3.81, "CCSD(T)": 3.79}, {"ωB97M-V": 3.43, "PBE0-D3(BJ)": 3.1, "r²SCAN-D4": 3.07, "B2GP-PLYP-D3(BJ)": 3.22, "CCSD(T)": 3.18}, {"ωB97M-V": 3.25, "PBE0-D3(BJ)": 2.94, "r²SCAN-D4": 2.9, "B2GP-PLYP-D3(BJ)": 3.04, "CCSD(T)": 2.99}, {"ωB97M-V": 2.98, "PBE0-D3(BJ)": 2.69, "r²SCAN-D4": 2.65, "B2GP-PLYP-D3(BJ)": 2.8, "CCSD(T)": 2.72}, {"ωB97M-V": 3.38, "PBE0-D3(BJ)": 3.04, "r²SCAN-D4": 3.02, "B2GP-PLYP-D3(BJ)": 3.17, "CCSD(T)": 3.12}, {"note": "The singlet of Si(NH2)⁻ lies too close to its triplet to be sure of its spin.", "ωB97M-V": 4.68, "PBE0-D3(BJ)": 4.35, "r²SCAN-D4": 4.3, "B2GP-PLYP-D3(BJ)": 4.5, "CCSD(T)": 4.44}, {"note": "The methods disagree on the spin of Si(NHMe)⁻: the singlet is lower in ωB97M-V, by up to 0.05 eV. The relaxed Si(NHMe)⁻ is taken as the triplet in every method.", "ωB97M-V": 4.66, "PBE0-D3(BJ)": 4.32, "r²SCAN-D4": 4.27, "B2GP-PLYP-D3(BJ)": 4.48, "CCSD(T)": 4.42}, {"note": "The singlet of Si(NMe2)⁻ lies too close to its triplet to be sure of its spin.", "ωB97M-V": 4.56, "PBE0-D3(BJ)": 4.22, "r²SCAN-D4": 4.17, "B2GP-PLYP-D3(BJ)": 4.38, "CCSD(T)": 4.33}, {"ωB97M-V": 4.43, "PBE0-D3(BJ)": 4.08, "r²SCAN-D4": 4.04, "B2GP-PLYP-D3(BJ)": 4.24, "CCSD(T)": 4.19}, {"ωB97M-V": 4.39, "PBE0-D3(BJ)": 4.03, "r²SCAN-D4": 3.99, "B2GP-PLYP-D3(BJ)": 4.2, "CCSD(T)": 4.16}, {"ωB97M-V": 4.41, "PBE0-D3(BJ)": 4.05, "r²SCAN-D4": 4.01, "B2GP-PLYP-D3(BJ)": 4.23, "CCSD(T)": 4.18}, {"ωB97M-V": 4.1, "PBE0-D3(BJ)": 3.74, "r²SCAN-D4": 3.68, "B2GP-PLYP-D3(BJ)": 3.91, "CCSD(T)": 3.86}]}]}